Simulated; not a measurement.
{"formula": "KTlSr2Br6", "space_group": "R3", "property": "refractive index and optical absorption", "method": {"name": "r²SCAN+rVV10 by independent particles, moved to HSE06's gap, without excitons, local fields, phonons or spin–orbit coupling", "program": "dft", "known_error": "In our tests on 54 crystals with direct gaps over 1.2 eV, it missed the refractive index measured below the gap by 3% on average, while Abbe numbers were about a quarter too high, and absorption near the edge was often only half the measured."}, "notes": ["If p, d or f levels of Tl form a band edge, spin–orbit coupling mixes them, which can brighten a weak or forbidden transition, though not one that parity forbids, and can shrink the spread between polarisations.", "The onsets share the error of HSE06's gap. In our tests on ten halides of Tl or Pb, HSE06 without spin–orbit coupling missed the measured gap by 0.3 eV on average, either way.", "In our tests on five halides of Tl or Pb, HSE06's gap with the coupling was 0.4 to 1.0 eV narrower than the measured one.", "Coordinates of k are in the reciprocal axes of the conventional cell.", "The remaining notes are on the crystal's structure and ground state.", "Without spin–orbit coupling, the gap in r²SCAN+rVV10 of a halide of Tl or Pb is typically about 10% too narrow.", "With spin–orbit coupling a gap in r²SCAN+rVV10 is usually too narrow, so it needn't be nearer the real one than the gap without."], "caution": "Some of these results are doubtful; see the notes after them.", "structure": {"cell": {"a": 8.066, "c": 20.161}, "sites": [["K", "3a", 0, 0, 0], ["Tl", "3a", 0, 0, 0.5017], ["Sr", "3a", 0, 0, 0.2872], ["Sr", "3a", 0, 0, 0.7858], ["Br", "9b", 0.0197, 0.6191, 0.5477], ["Br", "9b", 0.0219, 0.3934, 0.0488]], "relaxed_in": "r²SCAN+rVV10", "starting_structure": "a calculated one from the Alexandria database"}, "values": {"refractive_index_at_long_wavelengths": 1.75, "electronic_permittivity": 3.08, "refractive_index_at_589_nm": 1.79, "refractive_index_at_589_nm_by_polarisation": {"across c": 1.8, "along c": 1.78}, "birefringence_at_long_wavelengths": 0.022, "birefringence_at_589_nm": 0.025, "abbe_number": 28, "onset_of_direct_absorption_at_1_per_μm_eV": 5.07, "onset_above_band_gap_eV": 0.03, "onset_of_direct_absorption_at_10_per_μm_eV": 5.46, "direct_absorption_at_589_nm_per_μm": 0, "efficiency_of_an_ideal_solar_cell_0.5_μm_thick_by_direct_absorption_percent": 0.0}, "ground_state": {"method": "r²SCAN+rVV10", "program": "dft", "energy_above_hull_meV_per_atom": 59, "magnetic_order": "none"}, "notes_on_the_results": {"notes": ["Every transition is moved up by 0.57 eV, which makes the least direct gap 5.04 eV, as in HSE06. That is also its band gap.", "The transition across r²SCAN+rVV10's least direct gap, at the zone-boundary point k = (0, 0, 1.5), is weak: its Kane energy 2|p|²/m is 0.96 eV, as a mean over polarisations (0.00 across c and 2.9 along c). The first transition at that point whose mean Kane energy is 1 eV or more lies 0.76 eV higher.", "Some polarisation reaches 1 per μm at 5.04 eV, and at 5.36 eV all of them do, a spread of 0.32 eV. By axis, it is first reached at 5.36 eV across c and 5.04 eV along c.", "Up to 12 eV, the mean ε₂, smoothed by 0.1 eV, has 5 peaks, of which the lowest in energy and the most prominent are 1.5 at 5.6 eV, 4.4 at 6.2 eV, 4.2 at 7.4 eV and 3.6 at 10.1 eV.", "Spin–orbit coupling, which is left out, narrows the least direct gap by 0.28 eV, and may move the onsets by as much."]}, "run_times": {"this_property": ["HSE06 single point with band energies (10 atoms, 16 k-points, bands at 2 k-points): 17 s on 16 vCPUs (Intel Xeon).", "r²SCAN+rVV10 single point with independent-particle optics (10 atoms, 4×4×4 k-mesh, 116 bands, k·p interpolation between the k-points): 1.9 min on 4 vCPUs (Intel Xeon).", "r²SCAN+rVV10 single point with independent-particle optics (10 atoms, 4×4×4 k-mesh, 1 k-point for the optics, 40 empty bands): 75 s on 4 vCPUs (Intel Xeon).", "Together these used 17 vCPU-minutes."]}}